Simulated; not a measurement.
{"formula": "Na3Pu2ZrS6", "space_group": "C2/m", "property": "Bader charges", "method": {"name": "r²SCAN, with Bader's analysis of the density", "program": "our DFT code", "known_error": "In our tests on over 100 crystals, our DFT code's and VASP's mean charges of an element differed by 0.01 e in the median, and by about 0.3 e at most, in perchlorates, where our DFT code's match a calculation with all the electrons."}, "notes": ["A Bader charge is not an oxidation state: in a salt it's usually smaller, and in an alloy it also counts how the atoms share the space.", "Our own script averages the atoms' charges, and gives any maximum of the density on a bond between two like atoms of a non-metal or metalloid to those atoms.", "Electrons between the atoms, as in an electride, count as an atom's unless the density has a maximum there.", "The values leave out spin–orbit coupling.", "The remaining notes are on the crystal's structure and ground state.", "A partly filled 5f shell has several states in r²SCAN, and a calculation can end in one that is up to 0.1 eV per atom above the lowest, with another gap and another ranking of the magnetic orders. In our tests, r²SCAN's volumes for metals with moments on plutonium ran from 6% too small to 10% too large.", "The ground state's moments on plutonium are the spins alone, without the orbital moments that spin–orbit coupling brings. The real moments on plutonium, and their order, may be quite different, and in many such metals they vanish.", "DFT can miss strong correlation in the 5f bands of plutonium, so the real states at the Fermi level may be quite different.", "r²SCAN can give a metal moments that are too large, or that the real one lacks, and can choose the wrong order."], "caution": "The crystal's structure or ground state is in some doubt; see the notes after the results.", "structure": {"cell": {"a": 6.836, "b": 12.004, "c": 7.006, "beta": 109.35}, "sites": [["Na", "2a", 0, 0, 0], ["Na", "4g", 0, 0.3324, 0], ["Pu", "4h", 0, 0.1661, 0.5], ["Zr", "2d", 0, 0.5, 0.5], ["S", "4i", 0.2605, 0, 0.7274], ["S", "8j", 0.2322, 0.3439, 0.7286]], "relaxed_in": "r²SCAN", "starting_structure": "a calculated one from the Alexandria database"}, "values": {"mean_charges_e": {"Na": 0.87, "Pu": 1.72, "Zr": 2.1, "S": -1.36}, "mean_basin_volumes_Å3": {"Na": 9.3, "Pu": 20.7, "Zr": 13.4, "S": 31.4}}, "ground_state": {"method": "r²SCAN", "program": "our DFT code", "energy_above_hull_meV_per_atom": 13, "magnetic_order": "ferromagnetic", "kind_of_order_is_decided_in_this_method": false}, "notes_on_the_results": {"notes": ["The remaining notes are on the crystal's structure and ground state.", "The magnetic order is undecided, since the lowest states are too close to rank with confidence."]}, "run_times": {"this_property": ["Our DFT code, r²SCAN single point with Bader charges (12 atoms, 384 k-points, spin-polarised): 2.1 min on 16 vCPUs (Intel Xeon)."]}}